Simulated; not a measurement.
{"formula": "Ba2InNpO6", "space_group": "Fm-3m", "property": "magnetic ground state among collinear orders", "method": {"name": "r²SCAN", "program": "dft", "known_error": "On compounds of Ce, Yb and the actinides in our tests, it told rightly whether a magnet has a net moment or is an antiferromagnet in 29 of 41, and gave moments to 30 of 43 that have no magnetic order."}, "notes": ["The moments are spins alone, and a site's is that within a sphere whose radius is about 0.4 of its atom's shortest bond.", "A partly filled 5f shell has several states in r²SCAN, and a calculation can end in one that is up to 0.1 eV per atom above the lowest, with another gap and another ranking of the magnetic orders.", "The moments on neptunium are the spins alone, without the orbital moment, which opposes the spin and is usually as large or larger. The real moments on neptunium, and their order, may be quite different, or they may vanish.", "r²SCAN puts the filled 5f levels of neptunium too high and the empty ones too low, so the real gap may be much wider than r²SCAN's, as it was by 1.5 to 2 eV in our tests of three dioxides.", "With spin–orbit coupling a gap in r²SCAN is usually too narrow, so it needn't be nearer the real one than the gap without."], "caution": "Some of these results are doubtful; see the notes after them.", "structure": {"cell": {"a": 8.565}, "sites": [["Ba", "8c", 0.25, 0.25, 0.25], ["In", "4a", 0, 0, 0], ["Np", "4b", 0.5, 0.5, 0.5], ["O", "24e", 0.2516, 0, 0]], "relaxed_in": "r²SCAN", "starting_structure": "a calculated one from the Alexandria database"}, "values": {"magnetic_order": "antiferromagnetic", "kind_of_order_is_decided_in_this_method": false, "net_moment_μB_per_formula_unit": 0.0, "site_moments_μB": {"Np": [1.8, -1.8]}, "with_spin_orbit": {"sizes_of_spin_moments_μB": {"Np": 1.67}}, "without_it_on_the_same_k_points": {"sizes_of_spin_moments_μB": {"Np": 1.8}}, "list_of_orders_from_another_structure_or_filling": [{"order": "the ground state's order (spins opposed in half of the Np–Np pairs at 6.05 Å)", "energy_meV_per_magnetic_atom": -431}, {"order": "spins opposed in 2/3 of the Np–Np pairs at 6.05 Å", "energy_meV_per_magnetic_atom": -180}, {"order": "parallel spins", "energy_meV_per_magnetic_atom": 0}, {"order": "no moments", "energy_meV_per_magnetic_atom": 41}]}, "ground_state": {"method": "r²SCAN", "program": "dft", "energy_above_hull_meV_per_atom": 0}, "notes_on_the_results": {"notes": ["The values with spin–orbit coupling rest on a further run, with no atom moved and the spins started along c. All the others leave it out. A first run with the coupling lost most or all of the spin moments, or their order, so the values with it are from a repeat, which started from larger moments and ended lower in energy. A small change in an actinide's spin doesn't show that the coupling matters little.", "By their coarse meshes of k-points, the list's energies can be several meV off.", "The magnetic order is undecided, since the lowest states are too close to rank with confidence. One of them has a net moment of 2.0 μB per formula unit, and the values are for another. Spins are opposed in half of the Np–Np pairs at 6.06 Å and in all at 8.56 Å. The spins form alternating (111) layers, 4.9 Å apart. With its spins parallel, the net moment is 2.00 μB per formula unit, which counts the spin outside the spheres too.", "This is the lowest state found from eight collinear starts. The list's distances and energies, per Np, are from rougher runs with fewer k-points, on the structure to which parallel spins first relaxed. With the two compared states relaxed and with the full k-points, this state lies 0.4 meV per Np below parallel spins. The gap depends on the order: in r²SCAN and on the same k-points, another state, with a net moment of 2.0 μB per formula unit, has a gap that is 0.26 eV narrower. In the list, the states at −180 and 0 are metals.", "The starting structure's symmetry leaves electrons in a partly filled degenerate level, which this order's lower symmetry splits. Parallel spins weren't found with the same distortion, so the small difference between the two may hold more than a coupling of the spins.", "Spin–orbit coupling, which the search of orders leaves out, splits an f shell's levels by itself, so the real crystal may gain nothing by distorting.", "In its magnetic order, a distortion strains the crystal by up to 0.4% and shifts atoms by up to 0.01 Å, which is averaged out in the structure that is given.", "The list is from before parallel spins gained 435 meV per Np, so its differences hold much of that gain, and aren't couplings of the spins."]}}